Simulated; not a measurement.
{"formula": "V2CrFe", "space_group": "Fm-3m", "property": "optical response and colour of a metal", "method": {"name": "r²SCAN", "program": "dft", "known_error": "In our tests on 21 metals, its reflectance near 633 nm missed the measured one by 4 percentage points in the median, but by 19 to 28 in copper, TiN and AuAl₂, and in an earlier test by 38 in VN."}, "notes": ["The spectrum is that of independent particles, without local fields or spin–orbit coupling. The free electrons' damping isn't calculated, but taken as 0.1 eV. The transitions between bands are smeared by 0.1 eV, and their lifetimes, which would smooth peaks and dips, are left out.", "A reflectance is a flat surface's at normal incidence, and the colour is that of its mirror reflection in daylight. They and ε are means over polarisations. The film is free-standing and has that mean ε, and the sunlight is AM1.5G. The sphere is far smaller than the wavelength, and a value for a range is a mean over photon energy. The dip is the lowest clear local minimum from 390 to 750 nm, and its place is only rough.", "These are the figures of the magnetic order that is given, and can change much with that order. The plasma energy and colour can be far off if the moments are false.", "The lowest plasmon is taken as the first energy at which ε₁ rises through zero with an ε₂ under 2, or under 5 if that zero is sharp. The strongest peak of energy loss can lie far higher. Over 8 eV ε₁ often grazes zero, so the plasmon can be many eV wide, and another zero could have counted. Its energy hasn't been tested against measurement.", "The remaining notes are on the crystal's structure and ground state.", "r²SCAN puts the magnetic metals Cr, Fe and Co too low in energy beside many of their compounds, so one that has been made can seem unstable, most of all where that element is among its competing phases.", "r²SCAN can give a metal moments that are too large, or that the real one lacks, and can choose the wrong order."], "structure": {"cell": {"a": 5.881}, "sites": [["V", "8c", 0.25, 0.25, 0.25], ["Cr", "4a", 0, 0, 0], ["Fe", "4b", 0.5, 0.5, 0.5]], "relaxed_in": "r²SCAN", "starting_structure": "a calculated one from the Open Quantum Materials Database"}, "values": {"unscreened_plasma_energy_of_free_electrons_eV": 4.38, "lowest_plasmon_eV": 10.31, "interband_onset_eV": null, "reflectance_percent": {"450 nm": 53, "550 nm": 55, "633 nm": 55, "650 nm": 56}, "permittivity_at_633_nm": {"ε1": 4.1, "ε2": 26}, "dip_in_reflectance": {"wavelength_nm": 410, "reflectance_percent": 50}, "interband_ε2": {"0.5 eV": 61, "0.75 eV": 49, "1 eV": 47, "1.25 eV": 31, "1.5 eV": 27, "2 eV": 25, "3 eV": 19, "5 eV": 11}, "colour_CIELAB": {"L*": 79, "a*": -1, "b*": 1, "C*": 2}, "sunlight_absorbed_by_an_opaque_piece_percent": 41, "daylight_through_a_10_nm_film_percent": 17, "absorption_of_a_small_sphere_in_water_um2_per_um3": {"400 to 700 nm": 11, "700 to 1350 nm": 4.5}, "mean_interband_ε2_from_800_to_2500_nm": 41}, "ground_state": {"method": "r²SCAN", "program": "dft", "energy_above_hull_meV_per_atom": 8, "magnetic_order": "ferrimagnetic"}, "notes_on_the_results": {"notes": ["The mean ε₁ first rises through zero at 1.37 eV, but with an ε₂ of 29 that is too damped to count as a plasmon. The lowest zero that is sharp, or has little loss, is the plasmon at 10.31 eV.", "Up to 8 eV, the mean ε₂ of the transitions between bands has local peaks of 27 at 3.7 eV and 4.2 at 7.5 eV. It is already over 1 at 0.3 eV, the lowest energy that is looked at, so no onset is given. A clear window, in which it stays under 1 just above the plasmon, is looked for only where the plasmon lies under 5 eV.", "The absorption of a small sphere of it in water has no strong, clear peak between 0.5 and 5 eV, but rises to 34 μm² per μm³ by 5 eV. The sphere's plasmon needs ε₁ near −3.5 and a small ε₂."]}, "run_times": {"this_property": ["r²SCAN single point with independent-particle optics (4 atoms, 16×16×16 k-mesh, 67 bands, k·p interpolation between the k-points, spin-polarised): 77 s on 4 vCPUs (AMD EPYC)."]}}